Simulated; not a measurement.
{"formula": "Tl2Sn3Cl8", "space_group": "C2/m", "property": "Mössbauer parameters", "of": {"nucleus": "119Sn"}, "method": {"name": "r²SCAN+rVV10", "program": "dft", "known_error": "In our tests its isomer shifts missed 27 measured ones by 0.12 mm/s on average, and its splittings were typically a quarter off, and too large for tin(II)."}, "notes": ["The parameters are for atoms at rest. Velocities are for the γ ray of 23.87 keV. The splitting has the sign of eQVzz, for the excited level's tabulated quadrupole moment Q of −132 mb (Stone, IAEA, INDC(NDS)-0833, 2021). A site's number counts its element's sites in the structure's order.", "The isomer shift is against CaSnO₃ or SnO₂, from the density at the nucleus by a straight line that is fitted to the measured shifts of 27 sites. How well it ranks similar crystals hasn't been tested.", "Spin–orbit coupling is left out, which can move the gradients at and beside Tl and Sn. In our tests it moved some heavy elements' by next to nothing, and Bi's in Bi₂Se₃ by over half.", "Where the asymmetry is near 1, the signs and Vzz's axis say little.", "The remaining notes are on the crystal's structure and ground state.", "Without spin–orbit coupling, the gap in r²SCAN+rVV10 of a halide of Tl or Pb is typically about 10% too narrow.", "With spin–orbit coupling a gap in r²SCAN+rVV10 is usually too narrow, so it needn't be nearer the real one than the gap without."], "caution": "The crystal's structure or ground state is in some doubt; see the notes after the results.", "structure": {"cell": {"a": 15.226, "b": 7.513, "c": 7.584, "beta": 109.76}, "sites": [["Tl", "4i", 0.2658, 0, 0.8064], ["Sn", "2a", 0, 0, 0], ["Sn", "4h", 0, 0.2345, 0.5], ["Cl", "4i", 0.1354, 0, 0.3618], ["Cl", "4i", 0.3966, 0, 0.5507], ["Cl", "8j", 0.1087, 0.2523, 0.8795]], "relaxed_in": "r²SCAN+rVV10", "starting_structure": "a calculated one from the Alexandria database"}, "values": {"sites": {"Sn1": {"isomer_shift_mm_per_s": 4.38, "quadrupole_splitting_mm_per_s": 0.34, "Vzz_1e21_V_per_m2": 3.54, "asymmetry": 0.97}, "Sn2": {"isomer_shift_mm_per_s": 4.03, "quadrupole_splitting_mm_per_s": 0.59, "Vzz_1e21_V_per_m2": -6.79, "asymmetry": 0.58, "Vzz_axis": "along b"}}, "mean_isomer_shift_mm_per_s": 4.15}, "ground_state": {"method": "r²SCAN+rVV10", "program": "dft", "energy_above_hull_meV_per_atom": 84, "magnetic_order": "none"}, "notes_on_the_results": {"notes": ["At Sn1 the asymmetry is so near 1 that the quadrupole splitting and Vzz have no sign.", "By Löwdin's projections, Sn1's valence shell holds 1.96 s and 1.30 p electrons, of which the p orbital along the axis of Vzz holds 0.41 electrons, and the two across it 0.45 each on average; Sn2's valence shell holds 1.88 s and 1.41 p electrons, of which the p orbital along the axis of Vzz holds 0.52 electrons, and the two across it 0.44 each on average. These counts move charge from anions to cations, so they compare only between sites with like neighbours, and to about 0.03 electron. In our tests an imbalance of under 0.2 electron followed the gradient poorly. In a few test crystals an s electron was worth about +3.6 mm/s of shift, and a p electron −0.4.", "The remaining notes are on the crystal's structure and ground state.", "The crystal's relaxation moved far from the starting structure."]}, "run_times": {"this_property": ["r²SCAN+rVV10 single point with electric field gradients (13 atoms, 96 k-points): 13 s on 16 vCPUs (Intel Xeon).", "r²SCAN+rVV10 single point (13 atoms, 96 k-points): 20 s on 16 vCPUs (Intel Xeon).", "Together these used 8.8 vCPU-minutes."]}}